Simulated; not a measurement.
{"formula": "SmV2O6(IO3)", "space_group": "Pbcm", "property": "orbital make-up of the electronic states", "method": {"name": "r²SCAN, with Löwdin's projections of the states", "program": "our DFT code", "known_error": "In our tests on 61 crystals, our DFT code and VASP agreed within 0.05 eV on a centre and 1 point on a share nine times in ten, but another choice of orbitals often changes a share by 10 to 60% of itself, and typically moves a centre by 0.1 eV, or by 0.3 for an early metal's d and 0.7 for a metal's p."}, "notes": ["Our DFT code projects the states on free atoms' orbitals, made orthogonal by Löwdin's method, and our own script averages over energy, so counts and shares are approximate.", "A shell's centre is the mean energy of the middle 80% of its filled states, over all its element's atoms, and its marks are the means around their 10% and 90% points. Its count includes its share of the bonds, so a formally empty shell has one too.", "What a shell has below the lowest energy that is counted, as in the 2s bands of N, O and F, is left out, so its count can be short.", "Energies are from the valence-band top, and states are counted down to −12 eV. A shell may have gaps between its marks, so its centre is a mean and needn't be a level. Weight in a distant band can pull a mark far out, and the centre too.", "The shares of the highest filled and the lowest empty state are means over any states that are degenerate with them. Those within 0.3 eV can differ, since a flatter band nearby can outweigh that state.", "The rest of the states lies in shells that aren't named, such as most elements' outer s, or in no orbital, as between the atoms. Most metals' empty p shells aren't projected on, so their neighbours' counts and shares take in part of that weight.", "The d shell of Sm is wide enough to take in part of the neighbours' states, so its weight in the filled states can be too high.", "These states are calculated without spin–orbit coupling, which would split I 5p.", "The remaining notes are on the crystal's structure and ground state.", "Sm is calculated as trivalent, with its 4f electrons held in the core, so their moment and levels are left out. Its PAW file is pslibrary's, regenerated with an added f projector that was set by agreement with VASP.", "Sm's empty 4f level may really lie below the conduction band, and narrow the gap.", "The gap in r²SCAN is usually too narrow, unless a real 4f level lies inside it.", "The ground state's values with spin–orbit coupling are our DFT code's without it, plus the changes that VASP finds in r²SCAN, since our DFT code can't add it with our PAW files that hold 4f electrons in the core."], "structure": {"cell": {"a": 6.976, "b": 14.339, "c": 7.181}, "sites": [["Sm", "4d", 0.1482, 0.0468, 0.25], ["V", "4c", 0.461, 0.25, 0], ["V", "4d", 0.1796, 0.7715, 0.25], ["I", "4d", 0.2974, 0.4457, 0.25], ["O", "4c", 0.7388, 0.25, 0], ["O", "4d", 0.0099, 0.6929, 0.25], ["O", "4d", 0.0811, 0.876, 0.25], ["O", "4d", 0.4724, 0.0009, 0.25], ["O", "4d", 0.4704, 0.7801, 0.25], ["O", "8e", 0.1732, 0.5125, 0.069], ["O", "8e", 0.3264, 0.1578, 0.0462]], "relaxed_in": "r²SCAN", "starting_structure": "a measured one from the Crystallography Open Database"}, "values": {"filled_shells": {"Sm 5d": {"electrons_per_atom": 1.1, "centre_eV": -3.01, "lower_mark_eV": -5.4, "upper_mark_eV": -1.1}, "V 3d": {"electrons_per_atom": 2.9, "centre_eV": -3.23, "lower_mark_eV": -4.9, "upper_mark_eV": -1.5}, "I 5p": {"electrons_per_atom": 2.2, "centre_eV": -4.95, "lower_mark_eV": -6.4, "upper_mark_eV": -1.8}, "O 2p": {"electrons_per_atom": 4.8, "centre_eV": -2.22, "lower_mark_eV": -4.8, "upper_mark_eV": -0.6}}, "shares_within_0.3_eV_of_the_valence_band_top_percent": {"O 2p": 84, "I 5p": 5, "V 3d": 3, "the rest": 8}, "shares_within_0.3_eV_of_the_conduction_band_bottom_percent": {"V 3d": 76, "O 2p": 17, "I 5p": 2, "Sm 5d": 2, "the rest": 3}, "shares_of_the_highest_filled_state_percent": {"O 2p": 83, "I 5p": 5, "V 3d": 4, "the rest": 8}, "shares_of_the_lowest_empty_state_percent": {"V 3d": 77, "O 2p": 15, "I 5p": 2, "Sm 5d": 2, "the rest": 3}}, "ground_state": {"method": "r²SCAN", "program": "our DFT code", "energy_above_hull_meV_per_atom": 6, "magnetic_order_without_4f_moments": "none"}, "run_times": {"this_property": ["Our DFT code, r²SCAN single point with density of states (52 atoms, 48 k-points, 256-point k-mesh for the density of states): 2.9 min on 16 vCPUs (AMD EPYC)."]}}